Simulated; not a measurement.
{"film": "amorphous Ga–Zn oxide (Ga:Zn = 2:1)", "defect": "one added H", "method": "Plane-wave PAW DFT in VASP 6.6.1, with the potentials In_d, Ga_d_GW, Zn, O and H, at 450 eV, in a periodic amorphous cell of about 72 metal atoms, made self-consistent at the one k-point (¼, ¼, ¼). Each run begins with a rough one in PBEsol, which in a charged cell gives a BRMIX warning, as it starts from neutral atoms. Every run is a single point at a structure that r²SCAN relaxed in our DFT code, in a cell that a learned potential had quenched. A defect's structure is a minimum from a search about one site. It needn't be the lowest there, nor its charge the stable one. The cell has one defect for about 100 O, and a uniform background cancels any charge. Its O are matched to the perfect film's by the least movement, which also names any vacant site, and a distance from the defect is from the nearest of that site and its H. r²SCAN and LAK are meta-GGAs, and HSE06 is a screened hybrid. A quadrupole coupling, as NMR sees it, is C_Q = eQV_zz/h, where V_zz is the largest principal value in size of the electric field gradient at the nucleus, with the atoms at rest and no spin. η is that tensor's asymmetry, from 0 to 1, and near 1 the sign of C_Q means little. Q is 2.85783 for ²H, −25.58 for ¹⁷O, 772 for ¹¹⁵In, 107 for ⁷¹Ga and 122 for ⁶⁷Zn, in mb (Pyykkö, Mol. Phys. 116, 1328, 2018), the last good to 8%. The cores are frozen, so their polarisation is left out. The atoms described are any H, any hydroxyl's O, the nearest metal to any H on metal and, where electrons are trapped, the nearby metal or pair of metals whose spheres gain most s electrons in r²SCAN. Beside an H, those must also match the metals that hold the electrons in our DFT code. If that leaves no O or no metal, the most changed one is added, which is that within 4 Å whose 1s level the defect moves most, up or down. In, Ga and Zn count as bonded to O within 2.65, 2.35 and 2.5 Å, and to H within 2.45, 2.2 and 2.25, and H to O within 1.3.", "film's_making": "The film is modelled by 8 cubic, periodic and stoichiometric cells of 168 atoms, with no surface and no hydrogen of their own. A learned potential cooled each from a melt, at 10 K/ps from 1,900 to 700 K, at no pressure. r²SCAN relaxed the cells to zero pressure, though a cube keeps a shear stress of about 1 GPa, and aged them: it put a vacancy (neutral, and +2) or a proton at each O, or a hydride beside each metal atom, relaxed, undid that and relaxed again, and kept any form that was over 0.04 eV lower with no O–O or metal–metal bond. A wider search can still find lower ones. A sputtered or ALD film isn't made so, and its structure may differ.", "known_errors": "Against PySCF's r²SCAN with all electrons in 11 small molecules, the gradients at In, Ga and Zn were on average 10 to 12% too small with the usual potentials, and 2 to 4% with semicore ones, which free the next s and p shells. With either they were about 4% too small at O, and 3% too large at H. In four cells of amorphous InGaZnO₄, semicore potentials raised In's by 10%, Ga's by 9% and Zn's by 4%. No value here is corrected for that. In five defects' cells with the usual potentials, a cutoff of 600 eV or four k-points moved an element's in r²SCAN by under 1% on average. No larger cell was tried, and no second code has repeated a film.", "lab_check": "Against seven measured couplings of Zn, Ga and O in crystalline oxides and hydroxides, r²SCAN's median miss was 20%, which misses our bar of 15%, LAK's 20% and HSE06's 18%. r²SCAN's were 20 to 26% too small at three Ga, 43% at the one Zn, and up to 17% too large at three O. With semicore potentials, which we tried afterwards, its median miss was 18%. We found none at In or H, or in a film.", "series": "Quadrupole couplings: added H atoms in amorphous Ga–Zn oxide (Ga:Zn = 2:1)", "cell": {"name": "cell 1, site 96", "atoms_with_no_defect": "Ga48 Zn24 O96", "side_Å": 12.83, "film's_density_g/cm³": 5.08}, "charge": "−1", "hydrogen_is": "H on metal", "atoms_within_4_Å_of_the_defect_or_described_below,_by_their_numbers_in_this_cell,_xyz_in_Å": "H 168: 0.00 0.00 0.00; Ga 25: 0.01 -0.23 -1.57; Zn 53: 1.70 -0.63 0.56; O 93: 1.75 1.00 1.46; O 94: -1.88 -0.34 -1.84; O 159: 2.33 -0.35 -1.27; O 104: 0.32 -2.03 -2.06; O 155: -2.55 -0.80 1.17; Ga 13: 0.44 1.97 2.28; O 78: 0.36 1.11 -2.85; O 96: 1.73 -2.60 0.57; O 85: -0.89 0.84 2.95; Ga 0: -3.22 -0.60 -0.51; O 161: -0.26 3.22 1.17; Ga 21: -2.64 0.53 2.43; O 142: 1.24 -1.45 3.11; Ga 17: 1.09 -3.35 -1.01; Ga 16: -0.22 2.89 -2.58; Zn 48: -2.06 -2.40 2.27; Ga 12: 1.09 -3.08 2.24; O 76: -0.62 -3.56 1.70; Zn 49: -2.11 -2.15 -2.63", "about_this_form": ["This form came from a search for H on metal, which usually isn't the lowest at this charge: in r²SCAN a hydroxyl beside a metal–metal bond is often lower.", "The film doesn't go back once this defect is undone, so its changes include a lasting rearrangement."], "nuclei": [{"nucleus": "²H of atom 168", "is": "an H on metal", "neighbours_(and_how_many_O_each_metal_has)": "Ga at 1.58 Å (4 O), Zn at 1.90 Å (3 O); nearest O at 2.49 and 2.65 Å", "C_Q_MHz": {"r²SCAN": 0.064, "LAK": 0.067, "HSE06": 0.064}, "η": {"r²SCAN": 0.42, "LAK": 0.42, "HSE06": 0.44}}, {"nucleus": "¹⁷O of atom 93", "is": "the most changed O within 4 Å", "neighbours_(and_how_many_O_each_metal_has)": "Ga at 1.83 Å (4 O), Zn at 1.87 Å (3 O), Ga at 1.87 Å (5 O)", "from_the_defect_Å": 2.49, "in_the_perfect_film": "Ga at 1.83 Å (4 O), Ga at 1.87 Å (5 O), Zn at 1.95 Å (4 O)", "moved_from_there_Å": 1.89, "in_the_perfect_film_in_r²SCAN": {"C_Q_MHz": 5.51, "η": 0.84}, "C_Q_MHz": {"r²SCAN": 4.26, "LAK": 3.84, "HSE06": 4.46}, "η": {"r²SCAN": 0.29, "LAK": 0.32, "HSE06": 0.27}}, {"nucleus": "⁷¹Ga of atom 25", "is": "the nearest metal to an H on metal", "neighbours": "O at 1.88, 1.89, 1.91 and 2.34 Å; H at 1.58 Å; nearest metal Zn at 2.75 Å", "from_the_defect_Å": 1.58, "in_the_perfect_film": "O at 1.87, 1.90, 1.92, 1.93 and 2.19 Å; nearest metal Zn at 2.86 Å", "moved_from_there_Å": 0.23, "in_the_perfect_film_in_r²SCAN": {"C_Q_MHz": 8.2, "η": 0.4}, "C_Q_MHz": {"r²SCAN": -15.9, "LAK": -15.9, "HSE06": -16.3}, "η": {"r²SCAN": 0.71, "LAK": 0.73, "HSE06": 0.72}}], "other_atoms_within_4_Å": {"columns": "the atom (and its neighbours), its distance from the defect in Å, C_Q in MHz in the perfect film in r²SCAN, the same here in r²SCAN, LAK and HSE06, and η here in r²SCAN", "rows": ["Zn 53 (3 O and 1 H, was 4 O) 1.90 -10.8 35.4 35.5 35.5 0.69", "O 94 (Ga2Zn2) 2.65 -2.29 1.72 1.64 -1.83 0.97", "O 159 (Ga2Zn2) 2.67 3.67 3.95 3.65 4.09 0.68", "O 104 (Ga2Zn2) 2.91 -3.94 -4.00 -3.81 -4.17 0.34", "O 155 (Ga2Zn) 2.92 5.45 5.35 4.91 5.54 0.58", "Ga 13 (4 O) 3.04 15.0 -12.6 -12.6 -13.2 0.36", "O 78 (Ga3) 3.08 6.79 6.83 6.45 6.98 0.49", "O 96 (Ga2Zn) 3.17 4.19 4.65 4.36 4.77 0.51", "O 85 (Ga3) 3.20 5.05 5.43 5.07 5.62 0.53", "Ga 0 (4 O) 3.31 17.6 20.0 20.1 21.0 0.77", "O 161 (Ga2Zn) 3.44 5.50 5.13 4.73 5.35 0.24", "Ga 21 (4 O) 3.63 14.4 11.7 11.6 11.9 0.68", "O 142 (Ga2Zn) 3.65 -3.85 4.51 4.27 -4.64 0.98", "Ga 17 (4 O) 3.67 14.1 11.8 11.9 12.5 0.95", "Ga 16 (4 O) 3.88 16.2 17.1 17.0 17.8 0.36", "Zn 48 (4 O) 3.89 14.2 12.9 13.0 13.2 0.91", "Ga 12 (4 O) 3.96 -9.3 11.7 11.7 12.0 0.63", "O 76 (Ga2Zn) 3.99 5.37 5.48 4.98 5.68 0.48", "Zn 49 (6 O) 4.00 -18.7 -23.3 -23.7 -24.1 0.33"]}, "run_times": ["r²SCAN ground state, with core levels and field gradients, in VASP, 2 runs (168 to 169 atoms): 513 to 550 s each on 16 vCPUs (Intel Xeon).", "LAK ground state, with core levels and field gradients, in VASP (169 atoms): 431 s on 16 vCPUs (AMD EPYC).", "HSE06 ground state, with core levels and field gradients, in VASP (169 atoms): 3,216 s on 16 vCPUs (AMD EPYC)."]}